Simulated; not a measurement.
{"formula": "Cs2Sr2BiP", "space_group": "P4mm", "property": "effective masses", "method": {"name": "r²SCAN+rVV10 without spin–orbit coupling or phonons, as the bare bands' conductivity masses, averaged over each edge's carriers at 300 K", "program": "The DFT code and BoltzTraP2 26.3.1", "known_error": "Without spin–orbit coupling, masses in compounds of Tl, Pb, Bi, Po or At can be far off, and in our tests on two lead chalcogenides were about four times the measured ones or more."}, "notes": ["A carrier's mass is the harmonic mean over directions.", "The distance to the next band is the least at one k-point, among the states within 0.1 eV of the edge.", "Spin–orbit coupling on its heavy atoms can change the masses markedly.", "Spin–orbit coupling splits a degenerate valence top, and can make the holes' density-of-states mass lighter.", "The remaining notes are on the crystal's structure and ground state.", "Without spin–orbit coupling, the gap in r²SCAN+rVV10 of a compound of Pb, Bi or Po can be far wider than the real one, as it is in PbTe and Bi₂Te₃.", "With spin–orbit coupling a gap in r²SCAN+rVV10 is usually too narrow, so it needn't be nearer the real one than the gap without."], "structure": {"cell": {"a": 5.513, "c": 8.573}, "sites": [["Cs", "1a", 0, 0, 0], ["Cs", "1b", 0.5, 0.5, 0.2484], ["Sr", "2c", 0.5, 0, 0.6511], ["Bi", "1a", 0, 0, 0.4305], ["P", "1b", 0.5, 0.5, 0.8115]], "relaxed_in": "r²SCAN+rVV10", "starting_structure": "a calculated one from the Open Quantum Materials Database"}, "values": {"electron_mass_mₑ": 0.24, "electron_masses_by_direction_mₑ": {"in the ab plane": 0.22, "along c": 0.27}, "electron_density_of_states_mass_mₑ": 0.23, "effective_density_of_conduction_states_at_300_K_per_cm3": 2.7e+18, "conduction_bottom_at": "Γ", "distance_to_the_next_conduction_band_eV": 0.3, "hole_mass_mₑ": 1.4, "hole_masses_by_direction_mₑ": {"in the ab plane": 0.97, "along c": 6.5}, "hole_density_of_states_mass_mₑ": 3.4, "effective_density_of_valence_states_at_300_K_per_cm3": 1.6e+20, "valence_top_at": "Γ", "distance_to_the_next_valence_band_eV": 0.0}, "ground_state": {"method": "r²SCAN+rVV10", "program": "dft", "energy_above_hull_meV_per_atom": 36, "magnetic_order": "none"}, "notes_on_the_results": {"notes": ["Two bands meet at the valence top, to within 5 meV."]}, "run_times": {"this_property": ["r²SCAN+rVV10 single point with band energies, 2 runs (6 atoms, 36 k-points): 8 s (bands at 1 k-point) and 13 s (bands at 30 k-points) on 4 vCPUs (Intel Xeon).", "r²SCAN+rVV10 single point with band energies, 5 runs (6 atoms, 36 k-points): from 4 s (bands at 141 k-points) to 9 s (bands at 203 k-points) on 16 vCPUs, summing to 31 s.", "BoltzTraP2, band interpolation and Boltzmann transport (6 atoms, 6 bands, 593 irreducible k-points): 11 s on 4 vCPUs (AMD EPYC).", "Together these used 10 vCPU-minutes."]}}